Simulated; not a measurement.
{"formula": "KMgH3", "space_group": "Pm-3m", "property": "relaxed structure and formation energy", "method": {"name": "r²SCAN", "program": "dft", "known_error": "On compounds other than oxides and halides in our tests, it missed measured formation enthalpies by 0.06 eV per atom and volumes by 1.6% on average. Its competing phases and elements may have used any of our builds. Put on one zero, their energies agreed within 0.13 meV per atom in nine of ten, but about one magnetic run in fifty ended in another state."}, "notes": ["A learned potential took the relaxation's first steps, and DFT finished it. No distortion of lower symmetry was looked for, except any that an order of spins or orbitals brings, so the crystal may be unstable against one.", "The hull is built from a list of measured and predicted phases of these elements, in the same method. Most of those were relaxed by a learned potential and then loosely by DFT, which in a few left the potential's cell as it was.", "The formation energy leaves out zero-point energy, which matters with so much hydrogen.", "The formation energy is relative to bcc K, hcp Mg and H₂ molecules.", "The gap in r²SCAN is typically 20 to 30% too narrow, by our tests."], "structure": {"cell": {"a": 3.992}, "sites": [["K", "1a", 0, 0, 0], ["Mg", "1b", 0.5, 0.5, 0.5], ["H", "3c", 0, 0.5, 0.5]], "relaxed_in": "r²SCAN", "before_relaxation": {"source": "a measured one from the Crystallography Open Database", "space_group": "Pm-3m", "cell": {"a": 4.025}, "sites": [["K", "1a", 0, 0, 0], ["Mg", "1b", 0.5, 0.5, 0.5], ["H", "3c", 0, 0.5, 0.5]]}}, "values": {"formation_energy_eV_per_atom": -0.36, "energy_above_hull_meV_per_atom": 0, "cohesive_energy_eV_per_atom": 2.27, "band_gap_eV": 3.2, "gap_is_direct": false, "least_direct_gap_eV": 5.3, "density_g_per_cm3": 1.73, "volume_Å3_per_atom": 12.72, "magnetic_order": "none", "dimensions_of_bonding": 3, "is_polar": false, "nearest_neighbours_Å": {"Mg–H": 2.0, "K–H": 2.82}, "neighbours": {"K": "12 H at 2.82 Å [KH₁₂ cuboctahedron]", "Mg": "6 H at 2.00 Å [MgH₆ octahedron]", "H": "2 Mg at 2.00 Å (180° apart) and 4 K at 2.82 Å"}, "shortest_distances_of_other_pairs_Å": {"K–Mg": 3.46, "K–K": 3.99, "Mg–Mg": 3.99}, "lowest_mixture_of_other_formulas": [{"formula": "K4Mg3H10", "space_group": "I4/mmm", "share_of_atoms": 0.85, "formation_energy_eV_per_atom": -0.357, "structure_is_from": "Alexandria"}, {"formula": "MgH2", "space_group": "P4_2/mnm", "share_of_atoms": 0.15, "formation_energy_eV_per_atom": -0.265, "structure_is_from": "the Materials Project"}], "energy_above_that_mixture_meV_per_atom": -17}, "measured": ["Measured at an unlisted temperature: a = 4.025 Å (Schumacher and Weiss, Journal of the Less-Common Metals 163, 179, 1990; COD 1539294). The relaxed volume is 2.4% smaller.", "Measured: volume 13.04 Å³/atom (diffraction)."], "notes_on_the_results": {"notes": ["Through its 6 H, Mg shares corners with 6 Mg (Mg–H–Mg 180°). That count leaves out K.", "Learned potentials relaxed some other structures of this formula and put them higher, and DFT didn't calculate them, so one may still be lower. The nearest are in space groups R-3m and P2_1/c, and are estimated to lie about 30 and 115 meV per atom higher.", "The relaxed crystal is itself among the listed phases, one from the Materials Project, and the Materials Project or the COD lists a sample in its space group.", "No moments survive from a start with parallel spins.", "The band gap is indirect, from X to R. The least direct gap lies at R."]}, "run_times": {"relaxation_and_ground_state": ["r²SCAN single point, 2 runs (5 atoms): 4 s (128 k-points, spin-polarised) and 4 s (686 k-points) on 4 vCPUs (AMD EPYC).", "r²SCAN relaxation (5 atoms, 128 k-points, 5 steps): 5 s on 4 vCPUs (AMD EPYC).", "r²SCAN single point with band energies, 2 runs (5 atoms, 128 k-points): 4 s (bands at 45 k-points) and 4 s (bands at 6 k-points) on 4 vCPUs (AMD EPYC).", "Together these used 84 vCPU-seconds."]}}